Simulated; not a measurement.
{"formula": "Ti2AlC", "space_group": "P6_3/mmc", "property": "relaxed structure and ground state", "method": {"name": "SCAN", "program": "VASP 6.6.1", "in_general": "The crystal is relaxed with density functional theory in VASP, a plane-wave PAW code, using SCAN, a meta-GGA functional, with spin. DFT starts from a learned potential's guess (PET-MAD or PET-OMat) where that lies near the starting structure, and from the starting structure too where the guess goes far. A few collinear magnetic orders are tried wherever a moment survives, and the relaxation keeps the starting symmetry unless such an order lowers it. All this is at 0 K, for perfectly ordered crystals, without zero-point energy, spin–orbit coupling, a Hubbard U or long-range dispersion forces. VASP gives the energies, forces and stresses, and our own optimiser moves the atoms and the cell, with the stress corrected for the finite cutoff."}, "values": {"volume_Å3_per_atom": 13.78, "density_g_per_cm3": 4.06, "formation_energy_eV_per_atom": -0.798, "band_gap_eV": 0.0, "magnetic_order": "none"}, "structure": {"cell": {"a": 3.053, "c": 13.663}, "sites": [["Ti", "4f", "1/3", "2/3", 0.5836], ["Al", "2c", "1/3", "2/3", 0.25], ["C", "2a", 0, 0, 0]], "relaxed_in": "SCAN", "starting_structure": "a calculated one from the Materials Project", "before_relaxation": {"space_group": "P6_3/mmc", "cell": {"a": 3.057, "c": 13.686}, "sites": [["Ti", "4f", "1/3", "2/3", 0.584], ["Al", "2c", "1/3", "2/3", 0.25], ["C", "2a", 0, 0, 0]]}}, "notes_on_the_results": {"notes": ["Relaxed Ti₂AlC: space group P6_3/mmc, 8 atoms in the primitive cell, 13.78 Å³ per atom, 4.06 g/cm³", "Neighbours: Ti has 3 C at 2.10 Å, 3 Al at 2.88 Å and 9 Ti (3 at 2.88 and 6 at 3.05 Å). Al has 6 Ti at 2.88 Å and 6 Al at 3.05 Å [anticuboctahedron]. C has 6 Ti at 2.10 Å [CTi₆ octahedron, angles 87 to 93°].", "Formation energy: −0.798 eV per atom, from ω-Ti (space group P6/mmm, ferrimagnetic in SCAN, unlike the real metal; SCAN puts this form 27 meV per atom lower than hcp Ti), fcc Al (space group Fm-3m) and graphite (space group P6_3/mmc).", "Magnetism: no moments. No lower state came from starting with parallel spins.", "Band gap (SCAN): none, so it is a metal. The density of states at the Fermi level, averaged over about 0.1 eV, is 0.31 per eV per atom."]}, "run_times": {"this_calculation": ["VASP, SCAN single point, 4 runs (8 atoms): from 78 s (72 k-points, spin-polarised, light settings) to 2.5 min (507 k-points) on 4 vCPUs (Intel Xeon), summing to 7.7 min.", "The learned potential PET-OMat, finite-difference Hessian to precondition DFT's relaxation (8 atoms): 8 s on 4 vCPUs (AMD EPYC).", "VASP, SCAN relaxation (8 atoms, 300 k-points, 3 steps): 4.6 min on 4 vCPUs (Intel Xeon).", "VASP, SCAN single point with band energies (8 atoms, 507 k-points, bands at 114 k-points): 8.9 min on 4 vCPUs (AMD EPYC).", "Together these used 85 vCPU-minutes."]}}